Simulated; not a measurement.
{"formula": "Ti3W", "space_group": "Fm-3m", "property": "optical response and colour of a metal", "method": {"name": "r²SCAN", "program": "dft", "known_error": "In our tests on 21 metals, its reflectance near 633 nm missed the measured one by 4 percentage points in the median, but by 19 to 28 in copper, TiN and AuAl₂, and in an earlier test by 38 in VN."}, "notes": ["The spectrum is that of independent particles, without local fields or spin–orbit coupling. The free electrons' damping isn't calculated, but taken as 0.1 eV. The transitions between bands are smeared by 0.1 eV, and their lifetimes, which would smooth peaks and dips, are left out.", "A reflectance is a flat surface's at normal incidence, and the colour is that of its mirror reflection in daylight. They and ε are means over polarisations. The film is free-standing and has that mean ε, and the sunlight is AM1.5G. The sphere is far smaller than the wavelength, and a value for a range is a mean over photon energy. The dip is the lowest clear local minimum from 390 to 750 nm, and its place is only rough.", "These are the figures of the magnetic order that is given, and can change much with that order. The plasma energy and colour can be far off if the moments are false.", "The lowest plasmon is taken as the first energy at which ε₁ rises through zero with an ε₂ under 2, or under 5 if that zero is sharp. The strongest peak of energy loss can lie far higher. Over 8 eV ε₁ often grazes zero, so the plasmon can be many eV wide, and another zero could have counted. Its energy hasn't been tested against measurement.", "The remaining notes are on the crystal's structure and ground state.", "r²SCAN can give a metal moments that are too large, or that the real one lacks, and can choose the wrong order."], "values": {"unscreened_plasma_energy_of_free_electrons_eV": 6.12, "lowest_plasmon_eV": 10.06, "interband_onset_eV": null, "reflectance_percent": {"450 nm": 47, "550 nm": 46, "633 nm": 47, "650 nm": 48}, "permittivity_at_633_nm": {"ε1": 0.88, "ε2": 14}, "dip_in_reflectance": {"wavelength_nm": 520, "reflectance_percent": 45}, "interband_ε2": {"0.5 eV": 22, "0.75 eV": 15, "1 eV": 32, "1.25 eV": 29, "1.5 eV": 20, "2 eV": 14, "3 eV": 16, "5 eV": 12}, "colour_CIELAB": {"L*": 73, "a*": 1, "b*": -1, "C*": 1}, "sunlight_absorbed_by_an_opaque_piece_percent": 41, "daylight_through_a_10_nm_film_percent": 29, "absorption_of_a_small_sphere_in_water_um2_per_um3": {"400 to 700 nm": 14, "700 to 1350 nm": 6.0}, "mean_interband_ε2_from_800_to_2500_nm": 24}, "structure": {"cell": {"a": 6.418}, "sites": [["Ti", "4a", 0, 0, 0], ["Ti", "8c", 0.25, 0.25, 0.25], ["W", "4b", 0.5, 0.5, 0.5]], "relaxed_in": "r²SCAN", "starting_structure": "an ordered model of a disordered alloy, made by putting other elements into a structure from the Materials Project or the Crystallography Open Database and relaxing it with the learned potential PET-OMat"}, "ground_state": {"method": "r²SCAN", "program": "dft", "energy_above_hull_meV_per_atom": 81, "magnetic_order": "ferromagnetic"}, "notes_on_the_results": {"notes": ["The mean ε₁ first rises through zero at 1.91 eV, but with an ε₂ of 14 that is too damped to count as a plasmon. The lowest zero that is sharp, or has little loss, is the plasmon at 10.06 eV.", "Up to 8 eV, the mean ε₂ of the transitions between bands has local peaks of 31 at 1.1 eV and 24 at 4.1 eV. It is already over 1 at 0.3 eV, the lowest energy that is looked at, so no onset is given. A clear window, in which it stays under 1 just above the plasmon, is looked for only where the plasmon lies under 5 eV.", "The absorption of a small sphere of it in water has no strong, clear peak between 0.5 and 5 eV, but rises to 34 μm² per μm³ by 5 eV. The sphere's plasmon needs ε₁ near −3.5 and a small ε₂.", "The remaining notes are on the crystal's structure and ground state.", "Another structure of this formula, one from Alexandria in space group P2_1/m, lies 12 meV per atom below the crystal."]}, "run_times": {"this_property": ["r²SCAN single point with independent-particle optics (4 atoms, 15×15×15 k-mesh, 41 empty bands, spin-polarised): 3.0 min on 4 vCPUs (AMD EPYC)."]}}